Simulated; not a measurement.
{"series": "recombinative desorption, as the site changes (reaction: H* + H* → H₂(g); crystal: 4H-SiC; face: (0001) with bilayer steps; cover of the other sites: H)", "what_changes": "the site", "about": "These values are gathered from the members' own records, and the series may have further members that aren't given here. A pair of members is compared in the methods that have both. The methods disagree on it if two put it in opposite orders, each by more than any stated margin, and it's otherwise too close to tell if one is within that margin. Signs are counted likewise. A percentage is null where the mean size is within the margin. Agreement between methods doesn't show that they're right.", "quantities": [{"quantity": "the barrier from the lowest earlier minimum on the surface to the saddle, in eV", "methods_and_checks": ["Plane-wave PAW DFT on slabs in the DFT code, with no zero-point terms. A learned potential proposed the structures, r²SCAN+rVV10 converged them, and any other method is a single point on those. This sort of step missed our check against measurements. Against 6 measured barriers to the desorption of H₂ from Si, Ge and diamond, and of HCl and HBr from Ge, with zero-point terms added and the lowest of our mechanisms for each, r²SCAN+rVV10 was off by 0.33 eV on average (15% of their mean size), and too high in 4. On the same structures the error was 0.34 eV (15%) in HSE06-D3(BJ), 0.43 eV (19%) in rev-vdW-DF2, 0.49 eV (21%) in RPBE. Of 8 differences over 0.3 eV between those cases, r²SCAN+rVV10 had the right sign in 8, and was off by 0.63 eV (39%) on average. Most of the references rest on desorption peaks with an assumed prefactor, and are uncertain by about 15%. The largest misses, on diamond, are each for one mechanism. RPBE has no dispersion term, so can put a state that dispersion binds, as it does a large adsorbed molecule, far too high. The methods' agreement is therefore also counted without it."], "members": [{"member": "at an atom of a step's edge and a top atom bonded to it (C–H and Si–H)", "r²SCAN+rVV10": 3.43, "HSE06-D3(BJ)": 3.46, "rev-vdW-DF2": 3.33, "RPBE": 3.31, "ωB97M-V": 3.65}, {"member": "at an atom of a step's edge and the lower terrace's nearest (C–H and Si–H)", "r²SCAN+rVV10": 3.79, "HSE06-D3(BJ)": 4.0, "rev-vdW-DF2": 3.74, "RPBE": 3.69}, {"member": "at two neighbouring atoms of a step's edge (C–H and C–H)", "note": "Only a part of the step has a saddle."}], "agreement": {"margin": 0.03, "all methods but RPBE": {"on_each_member's_sign": {"agree": 2, "disagree": 0}, "on_each_pair's_order": {"agree": 1, "disagree": 0}}, "all methods": {"on_each_member's_sign": {"agree": 2, "disagree": 0}, "on_each_pair's_order": {"agree": 1, "disagree": 0}}, "HSE06-D3(BJ) against r²SCAN+rVV10": {"on_each_member's_sign": {"agree": 2, "disagree": 0}, "on_each_pair's_order": {"agree": 1, "disagree": 0}, "mean_difference": 0.12, "mean_absolute_difference_as_percent_of_the_mean_size": 3.3, "mean_absolute_difference_in_changes_between_members_as_percent_of_their_mean_size": 50.0}, "rev-vdW-DF2 against r²SCAN+rVV10": {"on_each_member's_sign": {"agree": 2, "disagree": 0}, "on_each_pair's_order": {"agree": 1, "disagree": 0}, "mean_difference": -0.075, "mean_absolute_difference_as_percent_of_the_mean_size": 2.1, "mean_absolute_difference_in_changes_between_members_as_percent_of_their_mean_size": 13.9}, "RPBE against r²SCAN+rVV10": {"on_each_member's_sign": {"agree": 2, "disagree": 0}, "on_each_pair's_order": {"agree": 1, "disagree": 0}, "mean_difference": -0.11, "mean_absolute_difference_as_percent_of_the_mean_size": 3.0, "mean_absolute_difference_in_changes_between_members_as_percent_of_their_mean_size": 5.6}}}, {"quantity": "the largest rise on the whole way from the reactants to the products, any desorption included, in eV", "methods_and_checks": ["Plane-wave PAW DFT on slabs in the DFT code, with no zero-point terms. A learned potential proposed the structures, r²SCAN+rVV10 converged them, and any other method is a single point on those. This sort of step missed our check against measurements. Against 6 measured barriers to the desorption of H₂ from Si, Ge and diamond, and of HCl and HBr from Ge, with zero-point terms added and the lowest of our mechanisms for each, r²SCAN+rVV10 was off by 0.33 eV on average (15% of their mean size), and too high in 4. On the same structures the error was 0.34 eV (15%) in HSE06-D3(BJ), 0.43 eV (19%) in rev-vdW-DF2, 0.49 eV (21%) in RPBE. Of 8 differences over 0.3 eV between those cases, r²SCAN+rVV10 had the right sign in 8, and was off by 0.63 eV (39%) on average. Most of the references rest on desorption peaks with an assumed prefactor, and are uncertain by about 15%. The largest misses, on diamond, are each for one mechanism. RPBE has no dispersion term, so can put a state that dispersion binds, as it does a large adsorbed molecule, far too high. The methods' agreement is therefore also counted without it."], "members": [{"member": "at an atom of a step's edge and a top atom bonded to it (C–H and Si–H)", "r²SCAN+rVV10": 3.43, "HSE06-D3(BJ)": 3.46, "rev-vdW-DF2": 3.33, "RPBE": 3.31, "ωB97M-V": 3.65}, {"member": "at an atom of a step's edge and the lower terrace's nearest (C–H and Si–H)", "r²SCAN+rVV10": 3.79, "HSE06-D3(BJ)": 4.0, "rev-vdW-DF2": 3.74, "RPBE": 3.69}, {"member": "at two neighbouring atoms of a step's edge (C–H and C–H)", "note": "Its own record lists a doubt. One of its bonds parts where no saddle was located, so its value may be too low.", "r²SCAN+rVV10": 4.53, "HSE06-D3(BJ)": 4.75, "rev-vdW-DF2": 4.55, "RPBE": 4.51, "ωB97M-V": 5.11}], "agreement": {"margin": 0.03, "all methods but RPBE": {"on_each_member's_sign": {"agree": 3, "disagree": 0}, "on_each_pair's_order": {"agree": 3, "disagree": 0}}, "all methods": {"on_each_member's_sign": {"agree": 3, "disagree": 0}, "on_each_pair's_order": {"agree": 3, "disagree": 0}}, "HSE06-D3(BJ) against r²SCAN+rVV10": {"on_each_member's_sign": {"agree": 3, "disagree": 0}, "on_each_pair's_order": {"agree": 3, "disagree": 0}, "mean_difference": 0.153, "mean_absolute_difference_as_percent_of_the_mean_size": 3.9, "mean_absolute_difference_in_changes_between_members_as_percent_of_their_mean_size": 17.3}, "rev-vdW-DF2 against r²SCAN+rVV10": {"on_each_member's_sign": {"agree": 3, "disagree": 0}, "on_each_pair's_order": {"agree": 3, "disagree": 0}, "mean_difference": -0.0433, "mean_absolute_difference_as_percent_of_the_mean_size": 1.4, "mean_absolute_difference_in_changes_between_members_as_percent_of_their_mean_size": 10.9}, "ωB97M-V against r²SCAN+rVV10": {"on_each_member's_sign": {"agree": 2, "disagree": 0}, "on_each_pair's_order": {"agree": 1, "disagree": 0}, "mean_difference": 0.4, "mean_absolute_difference_as_percent_of_the_mean_size": 10.1, "mean_absolute_difference_in_changes_between_members_as_percent_of_their_mean_size": 32.7}, "RPBE against r²SCAN+rVV10": {"on_each_member's_sign": {"agree": 3, "disagree": 0}, "on_each_pair's_order": {"agree": 3, "disagree": 0}, "mean_difference": -0.08, "mean_absolute_difference_as_percent_of_the_mean_size": 2.0, "mean_absolute_difference_in_changes_between_members_as_percent_of_their_mean_size": 9.1}}}, {"quantity": "the reaction energy, in eV", "methods_and_checks": ["Plane-wave PAW DFT on slabs in the DFT code, with no zero-point terms. A learned potential proposed the structures, r²SCAN+rVV10 converged them, and any other method is a single point on those. This sort of step missed our check against measurements. Against 6 measured barriers to the desorption of H₂ from Si, Ge and diamond, and of HCl and HBr from Ge, with zero-point terms added and the lowest of our mechanisms for each, r²SCAN+rVV10 was off by 0.33 eV on average (15% of their mean size), and too high in 4. On the same structures the error was 0.34 eV (15%) in HSE06-D3(BJ), 0.43 eV (19%) in rev-vdW-DF2, 0.49 eV (21%) in RPBE. Of 8 differences over 0.3 eV between those cases, r²SCAN+rVV10 had the right sign in 8, and was off by 0.63 eV (39%) on average. Most of the references rest on desorption peaks with an assumed prefactor, and are uncertain by about 15%. The largest misses, on diamond, are each for one mechanism. RPBE has no dispersion term, so can put a state that dispersion binds, as it does a large adsorbed molecule, far too high. The methods' agreement is therefore also counted without it."], "members": [{"member": "at an atom of a step's edge and a top atom bonded to it (C–H and Si–H)", "r²SCAN+rVV10": 3.03, "HSE06-D3(BJ)": 3.12, "rev-vdW-DF2": 2.84, "RPBE": 2.64, "ωB97M-V": 3.13}, {"member": "at an atom of a step's edge and the lower terrace's nearest (C–H and Si–H)", "r²SCAN+rVV10": 3.65, "HSE06-D3(BJ)": 3.91, "rev-vdW-DF2": 3.59, "RPBE": 3.33}, {"member": "at two neighbouring atoms of a step's edge (C–H and C–H)", "note": "Its own record lists a doubt.", "r²SCAN+rVV10": 4.16, "HSE06-D3(BJ)": 4.44, "rev-vdW-DF2": 4.21, "RPBE": 3.93, "ωB97M-V": 4.65}], "agreement": {"margin": 0.03, "all methods but RPBE": {"on_each_member's_sign": {"agree": 3, "disagree": 0}, "on_each_pair's_order": {"agree": 3, "disagree": 0}}, "all methods": {"on_each_member's_sign": {"agree": 3, "disagree": 0}, "on_each_pair's_order": {"agree": 3, "disagree": 0}}, "HSE06-D3(BJ) against r²SCAN+rVV10": {"on_each_member's_sign": {"agree": 3, "disagree": 0}, "on_each_pair's_order": {"agree": 3, "disagree": 0}, "mean_difference": 0.21, "mean_absolute_difference_as_percent_of_the_mean_size": 5.8, "mean_absolute_difference_in_changes_between_members_as_percent_of_their_mean_size": 16.8}, "rev-vdW-DF2 against r²SCAN+rVV10": {"on_each_member's_sign": {"agree": 3, "disagree": 0}, "on_each_pair's_order": {"agree": 3, "disagree": 0}, "mean_difference": -0.0667, "mean_absolute_difference_as_percent_of_the_mean_size": 2.8, "mean_absolute_difference_in_changes_between_members_as_percent_of_their_mean_size": 21.2}, "ωB97M-V against r²SCAN+rVV10": {"on_each_member's_sign": {"agree": 2, "disagree": 0}, "on_each_pair's_order": {"agree": 1, "disagree": 0}, "mean_difference": 0.295, "mean_absolute_difference_as_percent_of_the_mean_size": 8.2, "mean_absolute_difference_in_changes_between_members_as_percent_of_their_mean_size": 34.5}, "RPBE against r²SCAN+rVV10": {"on_each_member's_sign": {"agree": 3, "disagree": 0}, "on_each_pair's_order": {"agree": 3, "disagree": 0}, "mean_difference": -0.313, "mean_absolute_difference_as_percent_of_the_mean_size": 8.7, "mean_absolute_difference_in_changes_between_members_as_percent_of_their_mean_size": 14.2}}}]}